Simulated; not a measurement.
{"formula": "Ta6RhSn", "space_group": "Pm-3", "property": "electric field gradients and quadrupole couplings", "method": {"name": "r²SCAN", "program": "dft", "known_error": "In our tests on 74 crystals, 83 quadrupole couplings of various elements lay typically 10% from the measured ones, and within 25% four times in five, though small ones can be far off."}, "notes": ["The gradients are for atoms at rest. Vzz is the tensor's principal value of largest size. A coupling is the size of eQVzz/h, for the isotope's tabulated quadrupole moment Q (Stone, IAEA, INDC(NDS)-0833, 2021).", "Spin–orbit coupling is left out, which can move the gradients at and beside Ta and Sn. In our tests it moved some heavy elements' by next to nothing, and Bi's in Bi₂Se₃ by over half."], "structure": {"cell": {"a": 5.219}, "sites": [["Ta", "6f", 0.2456, 0, 0.5], ["Rh", "1a", 0, 0, 0], ["Sn", "1b", 0.5, 0.5, 0.5]], "relaxed_in": "r²SCAN", "starting_structure": "a calculated one from the Open Quantum Materials Database"}, "values": {"sites": {"Ta": {"Vzz_1e21_V_per_m2": -13.8, "asymmetry": 0.59, "Vzz_axis": "along ⟨100⟩", "isotope": "181Ta", "quadrupole_coupling_size_MHz": 1061, "highest_NQR_line_MHz": 219}, "Rh": {"Vzz_1e21_V_per_m2": 0.0}, "Sn": {"Vzz_1e21_V_per_m2": 0.0}}}, "ground_state": {"method": "r²SCAN", "program": "dft", "energy_above_hull_meV_per_atom": 77, "magnetic_order": "none"}, "notes_on_the_results": {"notes": ["By Löwdin's projections, Ta's d orbitals hold 4.12 electrons, and dxy + dx²−y² − (dxz + dyz)/2 − dz² is +0.15, with z along the axis of Vzz. These counts move charge from anions to cations, so they compare only between sites with like neighbours, and to about 0.03 electron. A positive imbalance makes Vzz more positive, but uneven p orbitals, which aren't counted, often outweigh it."]}, "run_times": {"this_property": ["r²SCAN single point with electric field gradients (8 atoms, 2,662 k-points): 8 s on 16 vCPUs (AMD EPYC).", "r²SCAN single point with electric field gradients (8 atoms, 1,372 k-points): 18 s on 4 vCPUs (Intel Xeon).", "r²SCAN single point (8 atoms, 686 k-points): 13 s on 4 vCPUs (AMD EPYC).", "Together these used 4.2 vCPU-minutes."]}}